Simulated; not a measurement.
{"series": "Knocking atoms off bare amorphous InGaZnO₄, then modified (O replaced by 2 F: 9 in the cell, or 7.7 per nm²), along the normal", "what_changes": "the kicked atoms", "about": "These values are gathered from the members' own records, and the series may have further members that aren't given here. A pair of members is compared in the methods that have both. The methods disagree on it if two put it in opposite orders, each by more than any stated margin, and it's otherwise too close to tell if one is within that margin. Signs are counted likewise. A percentage is null where the mean size is within the margin. Agreement between methods doesn't show that they're right.", "quantities": [{"quantity": "the least kick that takes it off, in eV", "methods_and_checks": ["Molecular dynamics in r²SCAN in VASP, on few k-points, with each threshold found to within 3%. Where surfaces are compared, each has one site, chosen for its few bonds to the host, and beside a foreign atom if any is. It needn't be the easiest site. A group's atoms all get the same velocity, and the threshold for a recoil of just one of them could be quite different. A sample was searched again in other functionals. Three thresholds in r²SCAN were checked against electron-beam damage. A threshold's largest part is the energy to free an atom, which was checked by 24 elements' cohesive energies, without zero-point or spin–orbit terms. In r²SCAN those are a mean of 0.36 eV (6%) off, and the differences between elements 0.51 eV (25%), of which 94% have the right sign. The three thresholds meet the marks that were set beforehand, and those differences miss theirs, of 20%. Neither check has a surface of this sort, so it's unchecked."], "members": [{"member": "In from atom 68, with 6 bonds to F and O", "note": "InF₃ leaves. Its own record lists doubts.", "r²SCAN": 8.49}, {"member": "InF from atom 68, with 6 bonds to F, O and Zn", "note": "InF₃ leaves. Its own record lists doubts.", "r²SCAN": 9.26}, {"member": "Zn from atom 74, with 5 bonds to F and O", "note": "ZnF₂ leaves. After a weaker kick it comes back while moving fast sideways, and might then bounce off. Its own record lists doubts.", "r²SCAN": 9.06}, {"member": "ZnF from atom 74, with 5 bonds to F, Ga and O", "note": "ZnF₂ leaves. Its own record lists doubts.", "r²SCAN": 6.9}]}, {"quantity": "the frozen removal energy, in eV", "methods_and_checks": ["In VASP, on few k-points. The energy to take the kicked atoms far away with every atom frozen, theirs and the slab's, as single points on the r²SCAN structure. The slab and the free atoms are each neutral, and each the lowest that a few starting spins led to. The other methods start from r²SCAN's electronic states, and only rVV10 has long-range dispersion. Nothing relaxes, so it's more than a desorption energy. It can't be measured."], "members": [{"member": "In from atom 68, with 6 bonds to F and O", "note": "Its own record lists doubts.", "r²SCAN": 14.11, "r²SCAN+rVV10": 14.4, "PBEsol": 13.61, "RPBE": 11.73, "HSE06": 14.31}, {"member": "InF from atom 68, with 6 bonds to F, O and Zn", "note": "Its own record lists doubts.", "r²SCAN": 9.36, "r²SCAN+rVV10": 9.72, "PBEsol": 8.84, "RPBE": 7.02, "HSE06": 9.15}, {"member": "Zn from atom 74, with 5 bonds to F and O", "note": "Its own record lists doubts.", "r²SCAN": 9.87, "r²SCAN+rVV10": 10.08, "PBEsol": 9.22, "RPBE": 7.67, "HSE06": 10.23}, {"member": "ZnF from atom 74, with 5 bonds to F, Ga and O", "note": "Its own record lists doubts.", "r²SCAN": 8.88, "r²SCAN+rVV10": 9.17, "PBEsol": 8.35, "RPBE": 6.58, "HSE06": 8.65}], "agreement": {"margin": 0.1, "all methods": {"on_each_member's_sign": {"agree": 4, "disagree": 0}, "on_each_pair's_order": {"agree": 6, "disagree": 0}}, "r²SCAN+rVV10 against r²SCAN": {"on_each_member's_sign": {"agree": 4, "disagree": 0}, "on_each_pair's_order": {"agree": 6, "disagree": 0}, "mean_difference": 0.288, "mean_absolute_difference_as_percent_of_the_mean_size": 2.7, "mean_absolute_difference_in_changes_between_members_as_percent_of_their_mean_size": 2.8}, "PBEsol against r²SCAN": {"on_each_member's_sign": {"agree": 4, "disagree": 0}, "on_each_pair's_order": {"agree": 6, "disagree": 0}, "mean_difference": -0.55, "mean_absolute_difference_as_percent_of_the_mean_size": 5.2, "mean_absolute_difference_in_changes_between_members_as_percent_of_their_mean_size": 2.8}, "RPBE against r²SCAN": {"on_each_member's_sign": {"agree": 4, "disagree": 0}, "on_each_pair's_order": {"agree": 6, "disagree": 0}, "mean_difference": -2.3, "mean_absolute_difference_as_percent_of_the_mean_size": 21.8, "mean_absolute_difference_in_changes_between_members_as_percent_of_their_mean_size": 3.6}, "HSE06 against r²SCAN": {"on_each_member's_sign": {"agree": 4, "disagree": 0}, "on_each_pair's_order": {"agree": 6, "disagree": 0}, "mean_difference": 0.03, "mean_absolute_difference_as_percent_of_the_mean_size": 2.4, "mean_absolute_difference_in_changes_between_members_as_percent_of_their_mean_size": 13.5}}}]}